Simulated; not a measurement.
{"formula": "Nb3SBr7", "space_group": "P3m1", "property": "point defect", "of": {"defect": "interstitial H"}, "method": {"name": "DD-RSH-CAM supercell at one k-point, with the atoms held where r²SCAN+rVV10 left them after a search in PBEsol, and corrected for its size", "program": "VASP 6.6.1, with our DFT code for the band gap and the permittivities, and pydefect 0.10.1 for the correction", "known_error": "Hydrogen's levels were 0.13 eV from measured ones on average in eight semiconductors."}, "notes": ["Charges from +1 to −1 were calculated, in a supercell of 55 atoms whose images lie 9.5 Å apart. There, at one mean-value k-point, away from Γ, VASP relaxed 15 defect structures with PBEsol, and then, with r²SCAN+rVV10, the best at each charge that the defect held. A relaxation stops, often at its first step in the second functional, once it is predicted to gain under 4 meV more in the first or 8 meV in the second, and that gain is counted. One that runs out of steps may have up to 50 meV left. The size correction (after Kumagai and Oba) uses a static permittivity of 5.2 to 9.4 by axis.", "VASP then ran DD-RSH-CAM on three of the defect's structures and on the perfect cell, with the atoms held. Those are the states that were stable in r²SCAN or might become so, and the hybrid hasn't tested any other charge. The valence-band top is the perfect cell's highest level, moved by r²SCAN's step from its k-point to the true top, and the gap of 2.0 eV is DD-RSH-CAM's by our DFT code. DD-RSH-CAM's share of exact exchange falls from 100% at short range to 16% at long range, which is the inverse of the crystal's electronic permittivity, and is half way between at 0.4 Å. Where a band edge is made of d levels whose shell isn't full, DD-RSH-CAM's gap can be far too wide: by 1 to 3 eV in the monoxides from MnO to NiO (Liu et al., 2020, J. Phys.: Condens. Matter 32, 015502). In our tests it is 0.7 eV too wide in TiO₂, whose shell is empty, and in LiCoO₂, whose cobalt has no moment, it is 6.5 eV where HSE06 gives 4.2.", "Only its likeliest places were calculated, so a lower one may have been missed. Only the nearest neighbours are listed, so longer bonds may be left out."], "caution": "The crystal's structure or ground state is in some doubt; see the notes after the results.", "values": {"host_band_gap_eV": 2.03, "stable_charges": [1, 0, -1], "transition_levels": [{"charges": "+1/0", "above_valence_band_eV": 1.02, "below_conduction_band_eV": 1.01}, {"charges": "0/-1", "above_valence_band_eV": 1.64, "below_conduction_band_eV": 0.39}]}, "structure": {"cell": {"a": 7.114, "c": 6.32}, "sites": [["Nb", "3d", 0.1347, 0.8653, 0], ["S", "1a", 0, 0, 0.2729], ["Br", "1b", "1/3", "2/3", 0.7775], ["Br", "3d", 0.5017, 0.4983, 0.2283], ["Br", "3d", 0.8308, 0.1692, 0.7324]], "relaxed_in": "r²SCAN+rVV10", "starting_structure": "a calculated one from the Materials Project"}, "ground_state": {"method": "r²SCAN+rVV10", "program": "our DFT code", "energy_above_hull_meV_per_atom": 0, "magnetic_order": "none"}, "notes_on_the_results": {"notes": ["As the Fermi level rises through the gap, the defect's charge goes from +1 to 0, then −1. (+1/0) lies 1.02 eV above the valence-band top and 1.01 eV below the conduction-band bottom. (0/−1) lies 1.64 eV above the valence-band top and 0.39 eV below the conduction-band bottom.", "Counting from the valence-band top, the study from r²SCAN+rVV10's energies, in HSE06's gap of 1.6 eV, has (+1/0) at 0.66 eV; (0/−1) at 1.33 eV. That puts (+1/0) 0.94 eV and (0/−1) 0.28 eV below HSE06's conduction-band bottom.", "At a charge of +1, it has 1 S at 1.38 Å. At a charge of 0, with one unpaired electron and 80% of the atoms' spin on two Nb, it has 2 Nb at 1.80 Å. At a charge of −1, it has 2 Nb at 1.83 Å.", "The remaining notes are on the crystal's structure and ground state.", "At its size, the gap in r²SCAN+rVV10 is typically 20 to 40% too narrow, by our tests, and can be under half the real one."]}, "run_times": {"this_property": ["Our DFT code, r²SCAN DFPT permittivity and Born charges with their ground state (11 atoms, 5×5×5 k-mesh, further k-points of its own for the field's response): 13 s on 16 vCPUs (AMD EPYC).", "Our DFT code, RPA@r²SCAN dielectric matrix at one q-point with its ground state (11 atoms, 9 k-points, 1,156 empty bands, 150 eV screening cutoff): 90 s on 16 vCPUs (AMD EPYC).", "Our DFT code, DD-RSH-CAM single point (11 atoms, 80 k-points): 61 s on 16 vCPUs (AMD EPYC).", "Our DFT code, DD-RSH-CAM's screened stand-in single point with band energies (11 atoms, 80 k-points, bands at 1 k-point): 65 s on 16 vCPUs (AMD EPYC).", "Our DFT code, r²SCAN single point, 2 runs (11 atoms): 9 s (48 k-points) and 15 s (162 k-points) on 4 vCPUs (AMD EPYC).", "Our DFT code, r²SCAN single point with band energies (11 atoms, 5×5×5 k-mesh, bands at 75 k-points): 10 s on 16 vCPUs (AMD EPYC).", "Our DFT code, r²SCAN single point with band energies (11 atoms, 5×5×5 k-mesh, bands at 29 k-points): 16 s on 4 vCPUs (AMD EPYC).", "Our DFT code, HSE06 single point with band energies (11 atoms, 80 k-points, bands at 1 k-point): 41 s on 16 vCPUs (AMD EPYC).", "Our DFT code, r²SCAN single point with band energies (11 atoms, 80 k-points, bands at 4 k-points): 9 s on 4 vCPUs (AMD EPYC).", "Our DFT code, r²SCAN DFPT Γ-point phonons, permittivity and Born charges with their ground state (11 atoms, 5×5×5 k-mesh, further k-points of its own for the field's response): 40 s on 16 vCPUs (AMD EPYC).", "pydefect, finite-size charge corrections, 17 runs: 2 to 3 s each on 4 vCPUs, summing to 45 s.", "Its runs, timed or not, include those on the perfect crystal, and the semilocal search for the defect's structures."]}}